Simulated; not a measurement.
{"formula": "K2ZrGe2O7", "space_group": "C2/c", "property": "point defect", "of": {"defect": "Ni on Zr's site"}, "method": {"name": "r²SCAN supercell at one k-point, searched from several starting structures in PBEsol, corrected for its size, and set against HSE06's band edges", "program": "VASP 6.6.1, with our DFT code for the band edges and the permittivity, and pydefect 0.10.1 for the correction", "known_error": "Twenty-nine levels of Ti to Cu, nearly all in tetrahedral semiconductors, were 0.2 eV from measured ones on average, but both in gaps of over 3.5 eV were 0.8 too high; formation energies were 0.5 eV off for Schottky and Frenkel pairs, nearly all in halides, and a like calculation of neutral oxygen vacancies was 0.8 eV off."}, "notes": ["Charges from +2 to −4 were calculated, in a supercell of 72 atoms whose images lie 9.7 Å apart. There, at one mean-value k-point, away from Γ, VASP relaxed 33 defect structures with PBEsol, and then, with r²SCAN, the best at each charge that the defect held. A relaxation stops, often at its first step in the second functional, once it is predicted to gain under 4 meV more in the first or 8 meV in the second, and that gain is counted. One that runs out of steps may have up to 50 meV left. The size correction (after Kumagai and Oba) uses a static permittivity of 10.4 to 13.9 by axis.", "The remaining notes are on the crystal's structure and ground state.", "The gap in r²SCAN is typically 20 to 30% too narrow, by our tests."], "caution": "Some of these results are doubtful; see the notes after them.", "values": {"host_band_gap_eV": 5.94, "stable_charges": null, "transition_levels": [{"charges": "-3/-4", "above_valence_band_eV": null, "below_conduction_band_eV": null}], "formation_energy_with_fermi_level_at_valence_band_top_eV": {"-3": null, "-4": 18.07}, "formation_energy_with_fermi_level_in_mid_gap_eV": null, "growth_for_these_energies": {"favours_the_defect": "most", "chemical_potentials_from_elements_at_0_K_eV": {"Ni": -1.26, "Zr": -9.54}, "in_equilibrium_with": ["O₂ gas at 1000 K and 1 bar", "solid K₂Ge₄O₉", "solid K₂GeO₃ (structure by analogy)", "solid Ni₂GeO₄ from the Materials Project"]}, "unpaired_electrons": {"-4": 2}}, "structure": {"cell": {"a": 9.992, "b": 5.56, "c": 12.964, "beta": 105.21}, "sites": [["K", "8f", 0.1502, 0.2088, 0.6795], ["Zr", "4c", 0.25, 0.25, 0], ["Ge", "8f", 0.0363, 0.2811, 0.3781], ["O", "4e", 0, 0.1391, 0.25], ["O", "8f", 0.1221, 0.4488, 0.8716], ["O", "8f", 0.1268, 0.3404, 0.1022], ["O", "8f", 0.1319, 0.0599, 0.4587]], "relaxed_in": "r²SCAN", "starting_structure": "a measured one from the Crystallography Open Database"}, "ground_state": {"method": "r²SCAN", "program": "our DFT code", "energy_above_hull_meV_per_atom": 0, "magnetic_order": "none"}, "notes_on_the_results": {"notes": ["Aligned by the mean electrostatic potential, HSE06's valence-band top lies 0.79 eV below r²SCAN's, and its conduction-band bottom 0.32 eV above r²SCAN's, whose gap is 4.83 eV with the supercell's settings. Unless it is said below, a deep level stays put while those edges move, so its depth changes by that edge's shift.", "The level (−3/−4) isn't given: a further hole may well be held like the one before it, but this method can't show how deeply. Whatever that state's energy, the charges −2 and −4 cross 5.15 eV above the valence-band top and 0.79 eV below the conduction-band bottom.", "At a charge of −2, with two unpaired electrons and 87% of the atoms' spin on one Ni, it has 6 O at 2.08 to 2.10 Å, where Zr had 6 O at 2.08 to 2.12 Å. At a charge of −1, with one unpaired electron and 78% of the atoms' spin on one Ni, it has 6 O at 1.90 to 2.11 Å, where Zr had 6 O at 2.08 to 2.12 Å. At a charge of 0, it has 6 O at 1.90 to 1.95 Å, where Zr had 6 O at 2.08 to 2.12 Å. At a charge of −4, with two unpaired electrons and 87% of the atoms' spin on one Ni, it has 6 O at 2.05 to 2.12 Å, where Zr had 6 O at 2.08 to 2.12 Å. At a charge of +1, with one unpaired electron and 56% of the atoms' spin on two O, it has 6 O at 1.89 to 1.92 Å, where Zr had 6 O at 2.08 to 2.12 Å.", "The following capture's numbers are only for information, and aren't settled, since the energy of one of its two charges isn't. At a charge of −2 the defect can capture a hole from the valence-band top, which frees 3.01 eV. The atoms then move, by 4.6 amu^½ Å in mass-weighted distance, and give 1.01 eV to phonons, so the emission peaks at 1.99 eV. Of that relaxation, 0.38 eV is the correction for the cell's size, mostly for the ions' polarisation beyond it. The motion and its forces are only those within the cell. By the forces that set off that motion, the phonons' mean energy is 59 meV, and so the Huang–Rhys factor is 17. That makes the band 0.58 eV wide at half its height in the cold, and 0.64 eV at 300 K. The two states' parabolas cross 0.98 eV up, which is the classical barrier to capture without light. Any error in HSE06's gap passes into these energies.", "Where Ni has a partly filled d or f shell, its levels are less sure, since r²SCAN misplaces such a shell. The spin isn't settled, since with no unpaired electrons the charge of +2 lies only about 0.03 eV higher than with four; and with three unpaired electrons the charge of +1 lies only about 0.11 eV higher than with one. At a charge of +2 a state with two unpaired electrons lay lowest in PBEsol, but had some of its charge in a band. So the one that was kept, with four unpaired electrons, may be an excited state, and that charge more stable than it seems.", "These further numbers aren't settled. A state at a charge of −3 isn't counted, since some of the charge is in a band. If it is counted, then by r²SCAN's own states, at +2, +1, 0, −1, −2, −3 and −4, the metastable (−3/−4) lies 2.01 eV below the conduction-band bottom. A carrier in a wide orbital is counted from its band edge there, and moves with it from r²SCAN to HSE06. The energy of so spread an electron depends on the cell. At its one k-point, the perfect crystal's lowest empty level lies 0.39 eV above the conduction-band bottom.", "Whether a charge more positive than −3 is stable isn't known, since that turns on an energy that this method can't give.", "These numbers aren't settled, and are only for information. The charges that came out stable are +2, +1, 0, −1, −2 and −4. With the Fermi level at the valence-band top, the formation energy came out at 1.21 eV at a charge of +2, 1.67 eV at +1, 2.50 eV at 0, 4.76 eV at −1, 7.77 eV at −2 and 17.82 eV or less at −3. A bound isn't a run's energy, but that of the next charge with a weakly bound carrier added. Counted from the valence-band top, the runs put the level (+2/+1) at 0.46 eV, the level (+1/0) at 0.83 eV, the level (0/−1) at 2.26 eV, the level (−1/−2) at 3.01 eV and the level (−2/−4) at 5.15 eV. In mid-gap the formation energy came out at 1.79 eV.", "O₂ is taken as no richer than at 1000 K and 1 bar, and all else is at 0 K. With the Fermi level less than 1.42 eV below the conduction-band bottom its energy is below zero, so it would form until it had pushed the Fermi level back.", "The size correction reaches 1.6 eV, so the energy at a charge of −4 is less sure. Only the nearest neighbours are listed, so longer bonds may be left out. HSE06 often makes so wide a gap too narrow, by a few tenths of an eV or, in the widest, by over 2 eV, so levels may lie further from one edge or both than is given, and one just inside the true gap may be missed. The edges' error also passes into the formation energies of charged states, and of those with a shallow or localised carrier."]}, "run_times": {"this_property": ["Our DFT code, r²SCAN single point (24 atoms, 32 k-points): 12 s on 4 vCPUs (AMD EPYC).", "Our DFT code, HSE06 single point with band energies (24 atoms, 15 k-points, bands at 2 k-points): 73 s on 16 vCPUs (Intel Xeon).", "Our DFT code, r²SCAN single point with band energies (24 atoms, 54 k-points, bands at 4 k-points): 30 s on 4 vCPUs (Intel Xeon).", "Our DFT code, r²SCAN DFPT Γ-point phonons, permittivity and Born charges with their ground state (24 atoms, 32 k-points, further k-points of its own for the field's response): 41 s on 16 vCPUs (AMD EPYC).", "pydefect, finite-size charge corrections, 44 runs: 2 to 3 s each on 4 vCPUs, summing to 1.7 min.", "Its runs, timed or not, include those on the perfect crystal, and any on an element, but not those behind its hull of competing phases."]}}